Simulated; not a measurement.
{"material": "HfO2 with Gd on 3.12% of the cation sites and Ta on 3.12% of the cation sites, stress-free", "wanted": "its permittivity, stiffness and piezoelectric constants", "series": ["Fluorite oxides with 1 Gd on cation sites and 1 Ta on cation sites, in a cell of 32 formula units, stress-free: the host changes", "HfO2 with 1 X on cation sites and 1 Ta on cation sites, in a cell of 32 formula units, stress-free: the element X changes", "HfO2 with n Gd on cation sites and n Ta on cation sites, in a cell of 32 formula units, stress-free: the number n changes"], "method": "Plane-wave PAW DFT in our DFT code, at 0 K, in a neutral periodic cell of 32 formula units, Hf30GdTaO64, with a smooth cutoff centred at 570 eV (510 in HSE06). Structures were searched with the learned potential PET-MAD, and relaxed on the forces of r²SCAN+rVV10. The cations are in one fixed quasi-random arrangement. The search for the tetragonal phase leans against forms in which Hf and Zr lose their eighth bond, so such a form can lie lower. The cell's edges are relaxed and its angles held, but for the monoclinic one. The 4f shell of Gd is held in the core. Values in r²SCAN, PBEsol, LDA and HSE06 are each relaxed again in that functional, on its own lattice. Gaps are between the last filled and the first empty level on four k-points that include Γ, after a search for lower electronic states. Optical permittivities and Born charges are by perturbation theory, on k-points that our DFT code refines. The ions' harmonic response, the stiffness and the Berry phases are by finite differences on the k-point (¼, ¼, ¼), and in HSE06 on those four points.", "definitions": "Permittivities are relative and at fixed strain, stiffnesses are at fixed field, and piezoelectric constants are the proper ones. All are those of one domain, with no part from moving walls, hopping defects or a change of phase. Axes 1, 2 and 3 are x, y and z, which lie along or near each cell's a, b and c. In the polar phase a is the long axis, and c points along the polarisation as counted from the fluorite structure. The tetragonal phase has a cell like the fluorite's, and its fourfold axis is that of its largest shift, which is usually a. d33f is along c, with the plane across it clamped. A mean is a third of the trace. The effective polar frequency is that at which one vibration with all the Born charges' strength would give the ions' part of the permittivity. The shifts are means along axis 3, for a field or a strain along it, and linearity is tested only there. Coordinations are Hoppe's effective ones.", "known_errors": ["Mean errors of r²SCAN+rVV10 against measurements at room temperature, with marks that were set beforehand: monoclinic and polar fluorites' static permittivity, 17% on 4 values (mark 25%); bulk yttria-stabilised zirconia's static permittivity, 21% on 4 values (mark 20%) and 44% on 1 change with doping, which misses; doped tetragonal and cubic films' static permittivity, 41% on 6 values (mark 25%), which misses; yttria-stabilised zirconia's optical permittivity, 9% on 1 value (mark 10%).", "For HfO2 and its alloys alone, the sizes were off by these amounts: static permittivity −31 to +145% (8 values).", "For ZrO2 and its alloys alone, the sizes were off by these amounts: static permittivity −11 to +27% (6 values); optical permittivity +9% (1 value).", "Laboratories differ by up to about half on these permittivities. Stiffnesses, piezoelectric constants, strained films and uncompensated vacancies weren't checked against measurements.", "Against denser k-meshes, in one or two doped cells, the semilocal permittivities, stiffnesses and e33 moved by 0.2% at most, and the shears' e by under 2%, but the one k-point splits tetragonal HfO2's two equal principal values by up to 6%.", "In 16 polar cells VASP, along our DFT code's patterns of shifts, differed on average by 2.9% in the ions' part of ε33, 3.7% in e33 and 0.6% in C33.", "In 3 doped hafnias, the standard deviation between two or three quasi-random arrangements was 0 to 2% in the monoclinic phase's mean static permittivity, 1 to 5% in the polar one's, 18 to 39% in the tetragonal one's and 7 to 43% in e33.", "In 5 doped zirconias, the standard deviation between two or three quasi-random arrangements was 0 to 1% in the monoclinic phase's mean static permittivity, 1 to 10% in the polar one's, 2 to 7% in the tetragonal one's and 3 to 32% in e33."], "doubts": ["Some of these results are doubtful; see the notes after them."], "phases": {"polar orthorhombic (Pca2₁)": {"mean_static_permittivity": {"r²SCAN+rVV10": 21.4, "r²SCAN": 22.1, "PBEsol": 22.7, "LDA": 21.5, "HSE06": 21.3}, "static_permittivity_11_22_33": {"r²SCAN+rVV10": [19.1, 23.3, 21.8], "r²SCAN": [19.6, 24.3, 22.5], "PBEsol": [20.3, 25.3, 22.7], "LDA": [19.3, 23.9, 21.3], "HSE06": [18.8, 23.2, 22.0]}, "mean_optical_permittivity": {"r²SCAN+rVV10": 4.75, "r²SCAN": 4.73, "PBEsol": 5.16, "LDA": 5.18, "HSE06": 4.43}, "e33_C_per_m2": {"r²SCAN+rVV10": -1.45, "r²SCAN": -1.33, "PBEsol": -1.38, "LDA": -1.51, "HSE06": -1.35}, "e31_C_per_m2": {"r²SCAN+rVV10": -1.67, "r²SCAN": -1.96, "PBEsol": -1.63, "LDA": -1.34, "HSE06": -2.01}, "e32_C_per_m2": {"r²SCAN+rVV10": -1.48, "r²SCAN": -1.49, "PBEsol": -1.42, "LDA": -1.38, "HSE06": -1.44}, "e15_C_per_m2": {"r²SCAN+rVV10": -0.24, "r²SCAN": -0.3, "PBEsol": -0.23, "LDA": -0.16, "HSE06": -0.32}, "e24_C_per_m2": {"r²SCAN+rVV10": 0.66, "r²SCAN": 0.65, "PBEsol": 0.7, "LDA": 0.73, "HSE06": 0.56}, "d33_pm_per_V": {"r²SCAN+rVV10": -2.2, "r²SCAN": -1.7, "PBEsol": -2.1, "LDA": -2.7, "HSE06": -1.7}, "d31_pm_per_V": {"r²SCAN+rVV10": -2.8, "r²SCAN": -4.1, "PBEsol": -2.9, "LDA": -1.6, "HSE06": -4.5}, "d32_pm_per_V": {"r²SCAN+rVV10": -1.8, "r²SCAN": -1.7, "PBEsol": -1.8, "LDA": -1.8, "HSE06": -1.4}, "d15_pm_per_V": {"r²SCAN+rVV10": -2.4, "r²SCAN": -3.3, "PBEsol": -2.6, "LDA": -1.6, "HSE06": -3.6}, "d24_pm_per_V": {"r²SCAN+rVV10": 6.8, "r²SCAN": 6.9, "PBEsol": 7.9, "LDA": 7.7, "HSE06": 5.8}, "d33f_pm_per_V": {"r²SCAN+rVV10": -3.66, "r²SCAN": -3.33, "PBEsol": -3.62, "LDA": -3.84, "HSE06": -3.32}, "C11_C22_C33_GPa": {"r²SCAN+rVV10": [399, 413, 398], "r²SCAN": [373, 411, 401], "PBEsol": [382, 394, 381], "LDA": [422, 414, 394], "HSE06": [365, 417, 406]}, "C23_C13_C12_GPa": {"r²SCAN+rVV10": [134, 117, 155], "r²SCAN": [132, 108, 143], "PBEsol": [130, 116, 151], "LDA": [140, 133, 171], "HSE06": [132, 103, 140]}, "C44_C55_C66_GPa": {"r²SCAN+rVV10": [97, 97, 139], "r²SCAN": [95, 90, 134], "PBEsol": [90, 90, 131], "LDA": [95, 100, 142], "HSE06": [98, 89, 133]}, "Hill_bulk_and_shear_moduli_GPa": {"r²SCAN+rVV10": [224, 118], "r²SCAN": [216, 115], "PBEsol": [217, 111], "LDA": [235, 118], "HSE06": [215, 116]}, "gap_eV": {"r²SCAN+rVV10": 4.21, "r²SCAN": 4.22, "PBEsol": 3.72, "LDA": 3.71, "HSE06": 5.41}, "lattice_constants_A": {"r²SCAN+rVV10": [5.239, 5.027, 5.052], "r²SCAN": [5.255, 5.039, 5.068], "PBEsol": [5.235, 5.026, 5.05], "LDA": [5.189, 4.986, 5.006], "HSE06": [5.254, 5.043, 5.07]}, "what_explains_them_in_r²SCAN+rVV10": {"volume_per_cation_site_A3": 33.26, "density_g_per_cm3": 10.479, "by_element": {"Gd": {"coordination": 6.8, "bond_A": 2.283, "bader_charge_e": 2.21, "mean_born_charge_e": 4.05, "shift_against_O_pm_per_MV_per_cm": 0.81, "shift_against_O_pm_per_percent_of_strain": -1.82}, "Hf": {"coordination": 6.8, "bond_A": 2.132, "bader_charge_e": 2.73, "mean_born_charge_e": 5.21, "shift_against_O_pm_per_MV_per_cm": 0.69, "shift_against_O_pm_per_percent_of_strain": -1.04}, "Ta": {"coordination": 6.6, "bond_A": 2.047, "bader_charge_e": 3.04, "mean_born_charge_e": 6.2, "shift_against_O_pm_per_MV_per_cm": 0.61, "shift_against_O_pm_per_percent_of_strain": -0.92}, "O": {"coordination": 3.4, "bond_A": 2.13, "bader_charge_e": -1.36, "mean_born_charge_e": -2.6}}, "largest_shear_stress_that_the_held_shape_leaves_GPa": 0.2, "anions'_mean_polar_shift_A": 0.286, "effective_polar_frequency_per_cm": 308, "ions'_part_of_the_permittivity_33": {"linear": 17.1, "between fields of ±1 MV/cm": 17.1}, "with_the_ions_clamped": {"e33_C_per_m2": 0.62, "C33_GPa": 452}, "ions'_part_of_e33_C_per_m2": {"linear": -2.07, "between strains of ±0.5%": -2.08}}}, "tetragonal (P4₂/nmc)": {"mean_static_permittivity": {"r²SCAN+rVV10": 58.5, "r²SCAN": 57.7, "PBEsol": 61.5, "LDA": 62.1, "HSE06": 47.3}, "static_permittivity's_principal_values": {"r²SCAN+rVV10": [18.3, 75.6, 81.7], "r²SCAN": [18.5, 58.5, 96.1], "PBEsol": [19.7, 70.9, 94.1], "LDA": [19.3, 78.1, 88.9], "HSE06": [18.9, 58.8, 64.2]}, "mean_optical_permittivity": {"r²SCAN+rVV10": 4.76, "r²SCAN": 4.73, "PBEsol": 5.17, "LDA": 5.23, "HSE06": 4.45}, "gap_eV": {"r²SCAN+rVV10": 4.54, "r²SCAN": 4.51, "PBEsol": 4.04, "LDA": 3.89, "HSE06": 5.67}, "lattice_constants_A": {"r²SCAN+rVV10": [5.188, 5.061, 5.057], "r²SCAN": [5.217, 5.074, 5.082], "PBEsol": [5.179, 5.059, 5.055], "LDA": [5.11, 5.016, 5.01], "HSE06": [5.198, 5.081, 5.08]}, "share_of_Hf_and_Zr_with_eight_bonds_of_those_that_vacancies_allow": {"r²SCAN+rVV10": 0.8, "r²SCAN": 0.6, "PBEsol": 0.73, "LDA": 1.0, "HSE06": 0.53}, "no_value": {"r²SCAN+rVV10": "It's unstable against some strain, so nothing that rests on its stiffness is given."}, "what_explains_them_in_r²SCAN+rVV10": {"volume_per_cation_site_A3": 33.19, "density_g_per_cm3": 10.5, "by_element": {"Gd": {"coordination": 7.7, "bond_A": 2.325, "bader_charge_e": 2.22, "mean_born_charge_e": 4.03, "shift_against_O_pm_per_MV_per_cm": 6.95}, "Hf": {"coordination": 6.5, "bond_A": 2.13, "bader_charge_e": 2.74, "mean_born_charge_e": 5.26, "shift_against_O_pm_per_MV_per_cm": 5.11}, "Ta": {"coordination": 5.4, "bond_A": 1.986, "bader_charge_e": 3.02, "mean_born_charge_e": 6.13, "shift_against_O_pm_per_MV_per_cm": 7.23}, "O": {"coordination": 3.2, "bond_A": 2.129, "bader_charge_e": -1.37, "mean_born_charge_e": -2.63}}, "largest_shear_stress_that_the_held_shape_leaves_GPa": 1.0, "anions'_mean_tetragonal_shift_along_a_b_c_A": [0.28, 0.05, 0.0], "effective_polar_frequency_per_cm": 171, "ions'_part_of_the_permittivity_33": {"linear": 73.2, "between fields of ±1 MV/cm": 122.5}}}, "monoclinic (P2₁/c)": {"mean_static_permittivity": {"r²SCAN+rVV10": 17.6, "r²SCAN": 18.0, "PBEsol": 18.6, "LDA": 17.8, "HSE06": 17.3}, "static_permittivity's_principal_values": {"r²SCAN+rVV10": [14.4, 18.4, 20.1], "r²SCAN": [14.8, 18.7, 20.6], "PBEsol": [15.1, 19.3, 21.3], "LDA": [14.4, 18.5, 20.5], "HSE06": [14.5, 17.8, 19.7]}, "mean_optical_permittivity": {"r²SCAN+rVV10": 4.61, "r²SCAN": 4.57, "PBEsol": 4.98, "LDA": 5.01, "HSE06": 4.28}, "Hill_bulk_and_shear_moduli_GPa": {"r²SCAN+rVV10": [184, 103]}, "gap_eV": {"r²SCAN+rVV10": 4.15, "r²SCAN": 4.1, "PBEsol": 3.62, "LDA": 3.63, "HSE06": 5.25}, "lattice_constants_A": {"r²SCAN+rVV10": [5.26, 5.097, 5.193], "r²SCAN": [5.3, 5.122, 5.19], "PBEsol": [5.275, 5.104, 5.185], "LDA": [5.218, 5.056, 5.149], "HSE06": [5.31, 5.136, 5.181]}, "what_explains_them_in_r²SCAN+rVV10": {"angles_deg": [90.0, 90.0, 99.2], "volume_per_cation_site_A3": 34.36, "density_g_per_cm3": 10.143, "by_element": {"Gd": {"coordination": 6.8, "bond_A": 2.273, "bader_charge_e": 2.19, "mean_born_charge_e": 3.98, "shift_against_O_pm_per_MV_per_cm": 0.46}, "Hf": {"coordination": 6.7, "bond_A": 2.127, "bader_charge_e": 2.72, "mean_born_charge_e": 5.15, "shift_against_O_pm_per_MV_per_cm": 0.5}, "Ta": {"coordination": 6.6, "bond_A": 2.044, "bader_charge_e": 3.04, "mean_born_charge_e": 6.17, "shift_against_O_pm_per_MV_per_cm": 0.54}, "O": {"coordination": 3.4, "bond_A": 2.127, "bader_charge_e": -1.36, "mean_born_charge_e": -2.57}}, "largest_shear_stress_that_the_held_shape_leaves_GPa": 0.4, "effective_polar_frequency_per_cm": 343, "ions'_part_of_the_permittivity_33": {"linear": 13.7, "between fields of ±1 MV/cm": 13.7}}}}, "changes": {"from": "HfO2, stress-free", "the polar phase's mean static permittivity": {"r²SCAN+rVV10": 0.5, "r²SCAN": 0.5, "PBEsol": 0.4, "LDA": 0.4, "HSE06": 0.5, "methods_agree_on_the_sign": "yes"}, "the polar phase's e33, in C/m²": {"r²SCAN+rVV10": -0.05, "r²SCAN": -0.06, "PBEsol": -0.04, "LDA": -0.04, "HSE06": -0.05, "methods_agree_on_the_sign": "yes"}, "the polar phase's d33 with its plane clamped, in pm/V": {"r²SCAN+rVV10": -0.24, "r²SCAN": -0.23, "PBEsol": -0.2, "LDA": -0.2, "HSE06": -0.21, "methods_agree_on_the_sign": "yes"}, "the tetragonal phase's mean static permittivity": {"r²SCAN+rVV10": -21.1, "r²SCAN": -64.4, "PBEsol": -23.9, "LDA": 5.9, "HSE06": -34.0, "methods_agree_on_the_sign": "no"}, "the monoclinic phase's mean static permittivity": {"r²SCAN+rVV10": 0.3, "r²SCAN": 0.4, "PBEsol": 0.4, "LDA": 0.3, "HSE06": 0.3, "methods_agree_on_the_sign": "yes"}}, "r²SCAN+rVV10_structure_of_the_polar_phase": {"cell_A": [[10.478, 0.0, 0.0], [0.0, 10.054, 0.0], [0.0, 0.0, 10.104]], "fractional_positions": {"Gd": "0.9886 0.9941 0.9998", "Hf": "0.9829 0.9914 0.4996; 0.0163 0.7576 0.7483; 0.0150 0.7592 0.2496; 0.9844 0.4910 0.0006; 0.9838 0.4908 0.5002; 0.0179 0.2575 0.7476; 0.0170 0.2606 0.2515; 0.7657 0.9897 0.7483; 0.7654 0.9918 0.2512; 0.7355 0.7605 0.0030; 0.7337 0.7588 0.4994; 0.7659 0.4917 0.2489; 0.7310 0.2580 0.0020; 0.7332 0.2579 0.4988; 0.4838 0.9911 0.9993; 0.4832 0.9922 0.5001; 0.5145 0.7581 0.7483; 0.5162 0.7598 0.2494; 0.4834 0.4920 0.0006; 0.4833 0.4930 0.4993; 0.5163 0.2575 0.7513; 0.5148 0.2593 0.2507; 0.2659 0.9890 0.7505; 0.2665 0.9910 0.2499; 0.2348 0.7569 0.9986; 0.2324 0.7587 0.4986; 0.2670 0.4893 0.7496; 0.2662 0.4926 0.2514; 0.2334 0.2610 0.0029; 0.2348 0.2580 0.4993", "Ta": "0.7671 0.4900 0.7513", "O": "0.8630 0.8463 0.8684; 0.8825 0.8540 0.6229; 0.8671 0.8559 0.3767; 0.8737 0.8466 0.1305; 0.9303 0.5825 0.8114; 0.8124 0.5868 0.5768; 0.9322 0.5901 0.3218; 0.8150 0.5871 0.0662; 0.8608 0.3585 0.8720; 0.8817 0.3569 0.6270; 0.8655 0.3565 0.3761; 0.8828 0.3566 0.1249; 0.9282 0.0920 0.8024; 0.8122 0.0870 0.5628; 0.9345 0.0896 0.3172; 0.8065 0.0942 0.0760; 0.6170 0.8886 0.8743; 0.6321 0.8943 0.6239; 0.6163 0.8944 0.3755; 0.6309 0.8974 0.1248; 0.6860 0.6490 0.8128; 0.5650 0.6616 0.5672; 0.6843 0.6608 0.3189; 0.5675 0.6605 0.0681; 0.6199 0.3992 0.8722; 0.6387 0.3981 0.6289; 0.6161 0.3958 0.3764; 0.6312 0.3954 0.1255; 0.6809 0.1583 0.8216; 0.5649 0.1630 0.5698; 0.6815 0.1618 0.3199; 0.5602 0.1644 0.0671; 0.3690 0.8531 0.8744; 0.3827 0.8543 0.6248; 0.3665 0.8553 0.3750; 0.3856 0.8555 0.1242; 0.4341 0.5897 0.8195; 0.3153 0.5896 0.5690; 0.4342 0.5906 0.3196; 0.3179 0.5898 0.0699; 0.3687 0.3545 0.8748; 0.3859 0.3554 0.6244; 0.3668 0.3559 0.3751; 0.3814 0.3558 0.1257; 0.4334 0.0880 0.8173; 0.3153 0.0888 0.5690; 0.4343 0.0895 0.3198; 0.3144 0.0878 0.0678; 0.1251 0.8856 0.8673; 0.1318 0.8946 0.6226; 0.1158 0.8956 0.3748; 0.1409 0.8854 0.1298; 0.1807 0.6529 0.8193; 0.0643 0.6602 0.5676; 0.1824 0.6600 0.3199; 0.0625 0.6623 0.0652; 0.1160 0.3923 0.8757; 0.1342 0.3944 0.6250; 0.1171 0.3959 0.3768; 0.1328 0.4052 0.1265; 0.1809 0.1563 0.8230; 0.0652 0.1629 0.5665; 0.1852 0.1613 0.3200; 0.0702 0.1767 0.0762"}}, "notes_on_the_results": {"doubts": ["In r²SCAN, PBEsol and HSE06 the tetragonal cell has distorted with the cell's own period, and only 53 to 73% of the Hf and Zr that could have eight bonds keep them. That can halve its permittivity. The other methods are in a less distorted form.", "In r²SCAN+rVV10 the tetragonal cell would deform if it were wholly free, so its permittivity is only that of a held cell. The other methods weren't tested for that.", "The tetragonal phase's ions don't respond linearly to fields of ±1 MV/cm in r²SCAN+rVV10, so its linear values may hold only for much smaller ones.", "The tetragonal phase's atoms moved further after its cell was relaxed, which leaves a stress of 0.8 GPa in r²SCAN+rVV10 and 1.0 GPa in PBEsol."]}, "run_times": ["one phase's search with PET-MAD, and its r²SCAN+rVV10 relaxations in our DFT code, 6 runs (96 atoms): 166 to 936 s each on 8 vCPUs (AMD EPYC).", "r²SCAN+rVV10 relaxations and responses to fields and strains, for 3 phases, in our DFT code (96 atoms): 5,021 s on 16 vCPUs (AMD EPYC).", "the phases relaxed again in r²SCAN, in our DFT code, with steps from PET-MAD (96 atoms): 273 s on 8 vCPUs (AMD EPYC).", "r²SCAN relaxations and responses to fields and strains, for 3 phases, in our DFT code (96 atoms): 2,521 s on 16 vCPUs (AMD EPYC).", "the phases relaxed again in PBEsol, in our DFT code, with steps from PET-MAD (96 atoms): 174 s on 8 vCPUs (AMD EPYC).", "PBEsol relaxations and responses to fields and strains, for 3 phases, in our DFT code (96 atoms): 2,039 s on 16 vCPUs (AMD EPYC).", "the phases relaxed again in LDA, in our DFT code, with steps from PET-MAD (96 atoms): 208 s on 8 vCPUs (AMD EPYC).", "LDA relaxations and responses to fields and strains, for 3 phases, in our DFT code (96 atoms): 1,753 s on 16 vCPUs (AMD EPYC).", "HSE06 relaxations and responses to fields and strains, for 3 phases, in our DFT code (96 atoms): 512 s on one H200."]}